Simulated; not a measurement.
{"formula": "Na2VOF4", "space_group": "C2/c", "property": "phonon spectrum", "method": {"name": "harmonic phonons by finite displacements in r²SCAN+U", "program": "The DFT code for the forces and phonopy 4.13 for the interpolation, with our own scripts for the force constants and sums", "known_error": "In our tests of r²SCAN on magnetic insulators, mostly with a U, the highest optical frequency at Γ, without any longitudinal shift, was typically 1% from the measured one and at worst 35% (17 crystals), and the entropy, which lacks the spins' part, up to 22% too low (4)."}, "notes": ["The force constants are from frozen waves at 6 distinct wavevectors, on a superlattice that is at least 13 Å across.", "The LO–TO splitting is from Born charges and ε∞ found by perturbation theory with PBEsol+U, on the crystal as relaxed in PBEsol+U, with a U of 2.4 eV on V, so the longitudinal modes and the highest frequency are less sure than the rest.", "The optical frequencies at Γ are without the shift of the longitudinal modes.", "The sums over the modes are given whether or not the crystal survives to each temperature, and leave out anharmonicity, thermal expansion and the spins' part.", "An instability between the calculated wavevectors could be missed, as could a weak one to a uniform strain.", "The Debye temperature is that of a Debye spectrum with the same mean frequency, and can lie far from the usual one, which rests on the sound waves.", "The dispersion's lines are in the reciprocal axes of the conventional cell, and run from Γ up to the wave that doubles the primitive cell. A point with * is interpolated, which is least sure for the lowest branches, and can make a real mode imaginary. At ζ = 0 the longitudinal modes have their shift for that direction. Only the lowest and the highest modes are listed, and … stands for the rest.", "Wavevectors q are in the reciprocal axes of the conventional cell.", "The remaining notes are on the crystal's structure and ground state.", "In our tests on five chlorides and bromides, the gap in r²SCAN with a U was up to 1.5 eV too narrow. We have tested no fluoride, whose gap may be several eV too narrow.", "r²SCAN+U can choose the wrong magnetic order, or give one to a crystal that really has none.", "A U can give moments to a compound with one d electron that really has none, as it does the metal SrVO₃, and VO₂, whose ions really pair."], "caution": "The crystal's structure or ground state is in some doubt; see the notes after the results.", "structure": {"cell": {"a": 12.628, "b": 10.198, "c": 6.722, "beta": 107.11}, "sites": [["Na", "8f", 0.1019, 0.1062, 0.1241], ["Na", "8f", 0.1667, 0.4039, 0.0312], ["V", "8f", 0.1347, 0.2626, 0.5818], ["O", "8f", 0.0133, 0.3263, 0.5116], ["F", "8f", 0.0932, 0.0909, 0.4611], ["F", "8f", 0.1544, 0.1877, 0.8494], ["F", "8f", 0.1885, 0.3027, 0.3437], ["F", "8f", 0.2121, 0.4151, 0.7271]], "relaxed_in": "r²SCAN+U (U = 1 eV on V)", "starting_structure": "a calculated one from the Materials Project"}, "values": {"has_imaginary_modes": false, "highest_frequency_cm-1": 1046, "optical_frequencies_at_gamma_cm-1": [67, 80, 83, 85, 90, 104, 104, 105, 115, 118, 120, 129, 130, 131, 132, 136, 138, 140, 140, 142, 159, 160, 164, 167, 169, 177, 177, 181, 187, 190, 191, 193, 194, 195, 201, 201, 207, 216, 220, 222, 232, 234, 235, 235, 238, 238, 244, 247, 248, 252, 256, 258, 259, 261, 276, 281, 284, 294, 295, 300, 305, 307, 316, 319, 331, 334, 335, 336, 337, 350, 353, 358, 362, 425, 437, 446, 446, 496, 499, 504, 506, 508, 520, 521, 523, 538, 550, 555, 557, 1001, 1012, 1026, 1031], "highest_longitudinal_frequency_at_gamma_cm-1": 1045, "frequencies_at_zone_boundary_cm-1": {"q = (1, 0, 0)": [26, 46, 55, 55, 56, 61, 96, 100, 103, 107, 108, 111, 115, 121, 123, 125, 129, 130, 136, 144, 146, 148, 150, 154, 155, 160, 166, 166, 171, 178, 184, 185, 186, 200, 200, 203, 205, 207, 208, 210, 213, 222, 223, 226, 229, 233, 234, 236, 239, 242, 244, 249, 252, 259, 261, 265, 271, 272, 275, 291, 294, 300, 305, 310, 315, 325, 326, 328, 331, 337, 338, 344, 345, 356, 357, 364, 430, 432, 448, 460, 494, 496, 499, 508, 509, 510, 514, 535, 541, 548, 550, 595, 1007, 1015, 1032, 1046], "q = (1/2, 1/2, 0)": [48, 55, 55, 62, 71, 77, 81, 86, 91, 94, 108, 111, 114, 115, 120, 124, 128, 130, 135, 142, 143, 149, 157, 158, 162, 163, 171, 173, 177, 180, 182, 184, 188, 192, 193, 201, 206, 207, 210, 214, 215, 218, 220, 223, 229, 235, 239, 239, 240, 243, 244, 247, 252, 253, 259, 263, 273, 273, 286, 292, 298, 298, 305, 306, 312, 314, 323, 331, 333, 335, 337, 340, 349, 353, 360, 361, 435, 436, 442, 444, 496, 501, 505, 507, 516, 519, 522, 534, 544, 550, 556, 580, 1008, 1028, 1030, 1030], "q = (0, 0, 1/2)": [56, 56, 70, 70, 88, 88, 92, 92, 96, 96, 102, 102, 115, 115, 124, 124, 134, 134, 141, 141, 151, 151, 159, 159, 165, 165, 169, 169, 175, 175, 187, 187, 188, 188, 196, 196, 200, 200, 205, 205, 214, 214, 226, 226, 227, 227, 229, 229, 232, 232, 243, 243, 254, 254, 269, 269, 272, 272, 280, 280, 295, 295, 308, 308, 314, 314, 330, 330, 335, 335, 345, 345, 345, 345, 359, 359, 428, 428, 444, 444, 501, 501, 502, 502, 522, 522, 529, 529, 553, 553, 590, 590, 1008, 1008, 1025, 1025], "q = (1/2, 1/2, 1/2)": [59, 69, 70, 72, 74, 80, 87, 89, 91, 98, 101, 108, 116, 119, 123, 125, 130, 138, 140, 146, 153, 155, 160, 162, 162, 163, 171, 172, 176, 178, 181, 183, 186, 187, 194, 198, 199, 209, 211, 212, 212, 214, 219, 222, 222, 226, 226, 232, 236, 238, 239, 246, 247, 256, 263, 268, 269, 274, 276, 279, 298, 302, 310, 310, 313, 316, 326, 329, 330, 341, 342, 346, 347, 348, 356, 361, 428, 432, 442, 452, 494, 501, 504, 510, 513, 518, 523, 528, 546, 572, 575, 590, 1005, 1018, 1022, 1028], "q = (1, 0, 1/2)": [66, 66, 73, 73, 86, 86, 88, 88, 91, 91, 111, 111, 115, 115, 121, 121, 128, 128, 140, 140, 145, 145, 155, 155, 166, 166, 172, 172, 173, 173, 184, 184, 188, 188, 201, 201, 202, 202, 208, 208, 212, 212, 220, 220, 228, 228, 233, 233, 241, 241, 244, 244, 250, 250, 263, 263, 276, 276, 282, 282, 301, 301, 305, 305, 313, 313, 324, 324, 336, 336, 345, 345, 348, 348, 359, 359, 430, 430, 442, 442, 498, 498, 504, 504, 523, 523, 536, 536, 558, 558, 568, 568, 1017, 1017, 1023, 1023]}, "dispersion_cm-1": {"(ζ, 0, 0)": {"ζ = 0": [0, 0, 0, 67, 80, 83, 85, 92, 104, 104, 105, 115, 118, 120, 129, 130, 131, "…", 563, 1012, 1026, 1031, 1046], "ζ = 1/2*": [25, 37, 60, 69, 69, 76, 79, 92, 94, 103, 109, 111, 114, 115, 119, "…", 583, 1010, 1022, 1029, 1046], "ζ = 1": [26, 46, 55, 55, 56, 61, 96, 100, 103, 107, 108, 111, 115, 121, 123, "…", 595, 1007, 1015, 1032, 1046]}, "(0, ζ, 0)": {"ζ = 0": [0, 0, 0, 67, 83, 85, 89, 90, 104, 104, 105, 115, 119, 120, 129, 130, 132, 132, "…", 590, 1001, 1019, 1026, 1031], "ζ = 1/2*": [22, 34, 54, 67, 71, 77, 80, 95, 96, 101, 107, 108, 115, 121, 122, "…", 593, 1004, 1016, 1029, 1038], "ζ = 1": [26, 46, 55, 55, 56, 61, 96, 100, 103, 107, 108, 111, 115, 121, 123, "…", 595, 1007, 1015, 1032, 1046]}, "(0, 0, ζ)": {"ζ = 0": [0, 0, 0, 67, 80, 83, 85, 91, 104, 104, 107, 115, 118, 120, 129, 130, 131, "…", 604, 1006, 1012, 1026, 1031], "ζ = 1/4*": [30, 39, 66, 68, 79, 83, 90, 94, 94, 98, 106, 111, 115, 118, 120, "…", 601, 1006, 1011, 1025, 1029], "ζ = 1/2": [56, 56, 70, 70, 88, 88, 91, 91, 96, 96, 102, 102, 115, 115, 124, 124, 134, 134, 141, 141, 151, 151, 159, 159, 165, 165, 169, 169, 175, 175, "…", 529, 529, 553, 553, 590, 590, 1008, 1008, 1025, 1025]}}, "density_of_states": {"bin_width_cm-1": 100, "percent_of_modes": [10, 27, 27, 15, 6, 11, 0, 0, 0, 0, 4]}, "mean_frequency_cm-1": 291, "mean_frequency_by_element_cm-1": {"Na": 191, "V": 359, "O": 416, "F": 293}, "debye_temperature_of_the_mean_frequency_K": 559, "widest_gap_cm-1": 391, "branch_groups": [{"branches": 76, "range_cm-1": [0, 364], "kinetic_energy_percent": {"F": 47, "Na": 31, "O": 12}}, {"branches": 4, "range_cm-1": [425, 460], "kinetic_energy_percent": {"F": 98}}, {"branches": 12, "range_cm-1": [494, 610], "kinetic_energy_percent": {"F": 67, "V": 31}}, {"branches": 4, "range_cm-1": [1001, 1046], "kinetic_energy_percent": {"O": 76, "V": 23}}], "zero_point_energy_meV_per_atom": 54.1, "vibrational_free_energy_meV_per_atom": {"50 K": 54, "100 K": 52, "200 K": 40, "298 K": 19, "600 K": -84, "1000 K": -276}, "vibrational_entropy_J_per_K_mol_atoms": {"50 K": 1.8, "100 K": 6.6, "200 K": 16.4, "298 K": 24.2, "600 K": 39.8, "1000 K": 52.1}, "isochoric_heat_capacity_J_per_K_mol_atoms": {"50 K": 3.9, "100 K": 10.5, "200 K": 17.7, "298 K": 20.7, "600 K": 23.6, "1000 K": 24.4}, "isochoric_specific_heat_at_298_K_J_per_g_K": 0.879, "mean_on_site_force_constant_N_per_m": {"Na": 55, "V": 593, "O": 288, "F": 119}, "rms_displacement_along_one_axis_at_298_K_Å": {"Na": 0.128, "V": 0.098, "O": 0.147, "F": 0.125}, "rms_displacement_along_one_axis_at_0_K_Å": {"Na": 0.067, "V": 0.043, "O": 0.073, "F": 0.066}, "rms_displacement_by_axis_at_298_K_Å": {"Na": {"a": 0.125, "b": 0.14, "c": 0.116}, "V": {"a": 0.094, "b": 0.108, "c": 0.089}, "O": {"a": 0.115, "b": 0.175, "c": 0.149}, "F": {"a": 0.128, "b": 0.131, "c": 0.113}}}, "ground_state": {"method": "r²SCAN+U", "program": "dft", "energy_above_hull_meV_per_atom": 0, "magnetic_order": "ferromagnetic", "kind_of_order_is_decided_in_this_method": false}, "notes_on_the_results": {"notes": ["The zone's boundary is listed only where a wave doubles the cell. The softest mode there has 41% of its kinetic energy on F, 29% on V, 20% on Na and 10% on O.", "The forces are those of its calculated ferromagnetic order at 0 K.", "The remaining notes are on the crystal's structure and ground state.", "The magnetic order is undecided, since the lowest states are too close to rank with confidence.", "The gap depends on the order: in r²SCAN+U and on the same k-points, another state, with opposed spins and no net moment, has a gap that is 0.08 eV wider."]}, "run_times": {"this_property": ["r²SCAN+U single point, 219 runs (spin-polarised): from 22 s (32 atoms, 64 k-points) to 3.5 min (64 atoms, 32 k-points) on 16 vCPUs, summing to 6.5 h.", "PBEsol+U single point, 2 runs (32 atoms, 30 k-points, spin-polarised): 25 to 26 s each on 4 vCPUs (Intel Xeon).", "PBEsol+U single point (32 atoms, 108 k-points, spin-polarised): 32 s on 16 vCPUs (Intel Xeon).", "PBEsol+U search for the lowest filling of the orbitals (32 atoms, 9 k-points, spin-polarised, light settings): 13 s on 4 vCPUs (Intel Xeon).", "PBEsol+U relaxation (32 atoms, 30 k-points, spin-polarised, 6 steps): 31 s on 16 vCPUs (Intel Xeon).", "PBEsol+U single point with band energies, 2 runs (32 atoms, 108 k-points, spin-polarised): 14 s (bands at 5 k-points) and 28 s (bands at 80 k-points) on 16 vCPUs.", "PBEsol+U DFPT permittivity and Born charges with their ground state (32 atoms, 36 k-points, further k-points of its own for the field's response, spin-polarised): 92 s on 16 vCPUs (Intel Xeon).", "phonopy, phonon spectrum and thermal properties from given force constants (32 atoms): 9 s on 4 vCPUs (AMD EPYC).", "phonopy, phonon density of states from given force constants (32 atoms): 4 s on 4 vCPUs (AMD EPYC).", "phonopy, phonon dispersion from given force constants (32 atoms): 2 s on 4 vCPUs (AMD EPYC).", "Together these used 105 vCPU-hours."]}}